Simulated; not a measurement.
{"formula": "LiUN2", "space_group": "I4_1/amd", "property": "dielectric response", "method": {"name": "r²SCAN finite displacements for the vibrations and the Born charges, by forces and Berry phases, and HSE06 perturbation theory for the electronic permittivity, at 0 K, in its magnetic order", "program": "dft", "known_error": "In our tests of this method on magnetic insulators in which HSE06 gave a value, most of them with a U, the electronic permittivity was typically 5% from the measured one (12 crystals, whose mean errors reached 10%), and the static one typically 7% (15, many measured at room temperature, whose mean errors reached 21%)."}, "notes": ["Perturbation theory here doesn't take r²SCAN with spin, so the electronic permittivity is HSE06's, on the same structure.", "The indices and the reflectance, at normal incidence, hold well below the gap and above the vibrations, and the polarisability is by Clausius and Mossotti's relation. A single permittivity is a mean over directions, and the single index and the reflectance follow from the mean electronic permittivity. The principal indices are listed lowest first, and the birefringence is their spread.", "Tensors have x along a and y in the plane of a and b, and a Born tensor is that of the atom at its site's listed position, with a row for each direction of the field.", "The listed frequencies are harmonic, at Γ and transverse, with each degenerate set given once. Stability away from Γ wasn't calculated.", "The remaining notes are on the crystal's structure and ground state.", "A partly filled 5f shell has several states in r²SCAN, and a calculation can end in one that is up to 0.1 eV per atom above the lowest, with another gap and another ranking of the magnetic orders. In our tests against measurement, r²SCAN bound U₂N₃ too strongly, by 0.12 to 0.15 eV per atom, though it had UN's formation energy right.", "The ground state's moments on uranium are the spins alone, without the orbital moments that spin–orbit coupling brings. The real moments on uranium, and their order, may be quite different, or they may vanish.", "r²SCAN puts the filled 5f levels of uranium too high and the empty ones too low, so the real gap may be much wider than r²SCAN's.", "With spin–orbit coupling a gap in r²SCAN is usually too narrow, so it needn't be nearer the real one than the gap without.", "r²SCAN can choose the wrong magnetic order, or give one to a crystal that really has none."], "caution": "Some of these results are doubtful; see the notes after them.", "values": {"static_permittivity": 26.6, "electronic_permittivity": 7.62, "ionic_permittivity": 19.0, "refractive_index": 2.76, "principal_refractive_indices": [2.752, 2.752, 2.781], "birefringence": 0.029, "reflectance_below_the_gap": 0.219, "electronic_polarisability_Å3_per_formula_unit": 8.78, "static_permittivity_tensor": [[23.2, 0, 0], [0, 23.2, 0], [0, 0, 33.5]], "electronic_permittivity_tensor": [[7.57, 0, 0], [0, 7.57, 0], [0, 0, 7.73]], "born_charges_e": [{"site": "Li", "mean": 1.0, "tensor": [[1.02, 0, 0], [0, 1.02, 0], [0, 0, 0.96]]}, {"site": "U", "mean": 6.43, "tensor": [[6.3, 0, 0], [0, 6.3, 0], [0, 0, 6.67]]}, {"site": "N", "mean": -3.71, "tensor": [[-5.99, 0, 0], [0, -1.33, 0], [0, 0, -3.82]]}], "infrared_active_frequencies_cm-1": [215, 292, 293, 359, 455], "permittivity_that_each_adds": [0.0, 1.46, 8.59, 1.68, 7.29], "other_optical_frequencies_cm-1": [131, 181, 207, 269, 368, 385, 472, 485, 512], "highest_polar_longitudinal_frequency_cm-1": 747}, "structure": {"origin_choice": 2, "cell": {"a": 4.39, "c": 11.083}, "sites": [["Li", "4a", 0, 0.75, 0.125], ["U", "4b", 0, 0.25, 0.375], ["N", "8e", 0, 0.25, 0.167]], "relaxed_in": "r²SCAN", "starting_structure": "a measured one from the Crystallography Open Database"}, "ground_state": {"method": "r²SCAN", "program": "dft", "energy_above_hull_meV_per_atom": 0, "magnetic_order": "antiferromagnetic"}, "notes_on_the_results": {"notes": ["Of the 19.0 that the ions add to the mean permittivity, 8.59 comes from the vibration at 293 cm⁻¹ (kinetic energy 87% N), 7.29 from that at 455 cm⁻¹ (81% N and 18% Li) and 1.68 from that at 359 cm⁻¹ (62% Li and 28% N). The lowest vibration that adds 0.1 or more is at 292 cm⁻¹ (81% N and 17% Li), and adds 1.46. The polar vibrations' mean frequency, weighted by what each adds and taken over inverse squares, is 339 cm⁻¹.", "The lowest optical vibration's kinetic energy is 96% U, and the highest one's 100% N.", "Spin–orbit coupling more than halves the gap in r²SCAN, so these values, which leave it out, may be far off.", "Where the gap without exact exchange is narrow or closed, as it is here, HSE06's electronic permittivity can be far off.", "The structure's symmetry forbids piezoelectricity.", "For comparison, the crystal was relaxed again and calculated wholly in PBEsol, with a U of 4 eV on uranium. Its volume there is 0.4% smaller. Its gap on the k-mesh is then 1.81 eV. That gives a mean electronic permittivity of 8.84 and a static one of 29.8, with the lowest vibration at 129 cm⁻¹. That relaxation, and any run in PBEsol with phonons or Berry phases, count in this record's times, but not in its values."]}, "run_times": {"this_property": ["r²SCAN finite-difference Γ-point phonons with their ground state (8 atoms, 200 k-points, spin-polarised): 4.8 min on 16 vCPUs (AMD EPYC).", "r²SCAN single point with Berry-phase polarisation (8 atoms, 9×9×9 k-mesh, spin-polarised): 82 s on 4 vCPUs (AMD EPYC).", "r²SCAN single point with Berry-phase polarisation, 7 runs (8 atoms, 9×9×9 k-mesh, spin-polarised): 35 s to 1.8 min each on 16 vCPUs, summing to 6.2 min.", "HSE06 single point (8 atoms, 75 k-points, spin-polarised): 48 s on 16 vCPUs (AMD EPYC).", "HSE06 DFPT permittivity and Born charges with their ground state (8 atoms, 75 k-points, spin-polarised): 10 min on 16 vCPUs (AMD EPYC).", "PBEsol+U single point, 5 runs (8 atoms, spin-polarised): from 6 s (75 k-points, light settings) to 27 s (400 k-points) on 4 vCPUs (AMD EPYC), summing to 60 s.", "PBEsol+U search for the lowest filling of the orbitals, 2 runs (8 atoms, 32 k-points, spin-polarised, light settings): 5 to 6 s each on 4 vCPUs (AMD EPYC).", "PBEsol+U relaxation (8 atoms, 100 k-points, spin-polarised, 6 steps): 45 s on 4 vCPUs (AMD EPYC).", "PBEsol+U single point with band energies, 2 runs (8 atoms, 400 k-points, spin-polarised): 22 s (bands at 21 k-points) and 28 s (bands at 61 k-points) on 4 vCPUs (AMD EPYC).", "PBEsol+U DFPT Γ-point phonons, permittivity and Born charges with their ground state (8 atoms, 147 k-points, 256-point k-mesh for the field's response in a reduced basis, 640-point k-mesh for the sum of the electric susceptibility, spin-polarised): 3.0 min on 16 vCPUs (AMD EPYC).", "Together these used 6.9 vCPU-hours."]}}